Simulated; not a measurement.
{"property": "energy of a planar fault", "host": "Cu", "host_structure": "fcc", "fault": "intrinsic stacking fault on (1 1 1)", "series": ["The intrinsic stacking fault on (1 1 1) in fcc crystals", "Planar faults in fcc Cu"], "definition": "The energy is the excess over the perfect crystal, for each unit of the fault's area.", "method": "r²SCAN, with plane waves and PAW, in a periodic cell of 11 atoms with no vacuum, and one fault in its 23 Å. The stacking defines the structure, so none was searched for. The atoms and the cell relaxed along the normal, keeping the threefold symmetry. The plane waves faded out smoothly about a cutoff of 450 eV, with Gaussian smearing of 0.2 eV, and energies are taken to zero width. It was relaxed on 24×24×3 k-points, and its energy is on 44×44×5. The DFT code's search for lower electronic states ran on each final structure, and included magnetic ones. PBEsol, RPBE and LDA repeated it as single points on r²SCAN's structures, at 360, 360 and 360 eV. The structures were scaled by 0.997 for PBEsol, 1.027 for RPBE and 0.984 for LDA, which brings the pure host to that functional's own volume. There is no spin–orbit coupling, and no vibration or temperature. Neighbours are listed out to 3.08 Å, or to 1.22 times the nearest one's distance if that is more.", "known_errors": "Against measured intrinsic faults in eight fcc metals, three of them from compilations, the median error was 7% (11 mJ/m²) in r²SCAN, 9% in PBEsol and 21% in RPBE. Other stackings weren't checked, nor any hcp metal but Co. Cells half as long again moved 14 faults' energies by 1.2 mJ/m² (0.5%) on average, and at most by 9 (2.5%). A metal's expansion is an estimate, corrected by the finer mesh's stress and a guessed stiffness, and can differ by 0.05 Å from its relaxed structure's.", "fault_energy_mJ_per_m2": {"r2SCAN": 50.4, "PBEsol": 47.0, "RPBE": 39.7, "LDA": 50.2}, "agreement": "The methods agree on the sign. They span 10.7, or 23% of their mean size.", "at_the_fault_r2SCAN": {"energy_for_each_cell_of_the_plane_meV": 17.4, "area_of_that_cell_ang2": 5.54, "on_the_coarser_mesh_mJ_per_m2": 50.0, "expansion_along_the_normal_ang": 0.01, "before_relaxing_mJ_per_m2": 50.8, "layers_by_cubic_or_hexagonal_stacking": "ccccchhcccc", "nearest_inequivalent_atoms": [{"element": "Cu", "height_ang": -5.17, "stacking": "cubic", "neighbours_ang": "12 Cu at 2.528", "bader_charge_e": 0.0}, {"element": "Cu", "height_ang": -3.1, "stacking": "cubic", "neighbours_ang": "12 Cu at 2.528", "bader_charge_e": 0.0}, {"element": "Cu", "height_ang": -1.04, "stacking": "hexagonal", "neighbours_ang": "9 Cu at 2.529, 3 Cu at 2.535", "bader_charge_e": 0.0}]}, "perfect_crystal_r2SCAN": {"space_group": "Fm-3m (225)", "unstrained_cell_to_which_the_indices_refer": {"a_ang": 3.576, "b_ang": 3.576, "c_ang": 3.576, "alpha": 90.0, "beta": 90.0, "gamma": 90.0}, "bulk_modulus_at_fixed_shape_and_sites_GPa": 162, "atoms": [{"element": "Cu", "neighbours_ang": "12 Cu at 2.528", "bader_charge_e": 0.0}]}, "structure_r2SCAN": {"space_group": "P-3m1 (164)", "cell_ang": [[2.528, 0.0, 0.0], [1.264, 2.19, 0.0], [0.0, 0.0, 22.719]], "atoms_ang": ["Cu 0.000 0.000 -0.005", "Cu 2.528 1.460 2.060", "Cu 1.264 0.730 4.124", "Cu 0.000 0.000 6.188", "Cu 2.528 1.460 8.252", "Cu 1.264 0.730 10.318", "Cu 2.528 1.460 12.391", "Cu 1.264 0.730 14.458", "Cu 0.000 0.000 16.521", "Cu 2.528 1.460 18.586", "Cu 1.264 0.730 20.650"]}, "run_times": ["r²SCAN relaxation of the perfect crystal, in the DFT code (1 atoms): 12 s on 8 vCPUs (AMD EPYC).", "r²SCAN relaxation of a fault, with single points of it and of the perfect crystal, in the DFT code (11 atoms): 221 s on 16 vCPUs (AMD EPYC).", "PBEsol search for the perfect crystal's volume, in the DFT code (1 atoms): 4 s on 8 vCPUs (AMD EPYC).", "PBEsol single points on r²SCAN's structures, in the DFT code (11 atoms): 77 s on 16 vCPUs (AMD EPYC).", "RPBE search for the perfect crystal's volume, in the DFT code (1 atoms): 6 s on 8 vCPUs (AMD EPYC).", "RPBE single points on r²SCAN's structures, in the DFT code (11 atoms): 82 s on 16 vCPUs (AMD EPYC).", "LDA search for the perfect crystal's volume, in the DFT code (1 atoms): 4 s on 8 vCPUs (AMD EPYC).", "LDA single points on r²SCAN's structures, in the DFT code (11 atoms): 75 s on 16 vCPUs (AMD EPYC)."]}